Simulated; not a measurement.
{"formula": "KPtS2O9", "space_group": "P-1", "property": "plasma frequency and Fermi velocity", "method": {"name": "r²SCAN", "program": "The DFT code and BoltzTraP2 26.3.1", "known_error": "In our tests on 28 metals, its plasma frequencies missed the measured ones by 13% in the median and were mostly too high, most of all in the magnets Fe and FeSn, at 1.7 and 2.6 times the measured."}, "notes": ["The sums over the Fermi surface are at 300 K, without spin–orbit coupling. The plasma frequency is Drude's, unscreened. All electrons are taken to have one mean free path λ, which isn't calculated. Correlations that make electrons heavier are left out.", "These are the figures of the magnetic order that is given, and can change much with that order.", "The remaining notes are on the crystal's structure and ground state.", "r²SCAN can give a metal moments that are too large, or that the real one lacks, and can choose the wrong order."], "caution": "Some of these results are doubtful; see the notes after them.", "structure": {"cell": {"a": 7.61, "b": 7.598, "c": 7.705, "alpha": 77.86, "beta": 63.66, "gamma": 61.48}, "sites": [["K", "2i", 0.2502, 0.4917, 0.0025], ["Pt", "2i", 0.346, 0.9922, 0.4855], ["S", "2i", 0.2672, 0.4167, 0.5366], ["S", "2i", 0.3092, 0.9615, 0.9022], ["O", "2i", 0.0949, 0.9634, 0.4373], ["O", "2i", 0.1153, 0.5757, 0.6766], ["O", "2i", 0.1573, 0.2787, 0.57], ["O", "2i", 0.1745, 0.1693, 0.9563], ["O", "2i", 0.2456, 0.9079, 0.7625], ["O", "2i", 0.306, 0.8146, 0.054], ["O", "2i", 0.3435, 0.4688, 0.3351], ["O", "2i", 0.449, 0.0764, 0.2085], ["O", "2i", 0.4636, 0.2943, 0.5959]], "relaxed_in": "r²SCAN", "starting_structure": "a calculated one from the Alexandria database"}, "values": {"plasma_frequency_eV": 1.65, "rms_fermi_velocity_1e5_m_per_s": 2.0, "resistivity_times_mean_free_path_1e-16_ohm_m2": 134, "lowest_plasma_frequency_eV": 0.13, "highest_plasma_frequency_eV": 2.84, "resistivity_times_mean_free_path_along_best_axis_1e-16_ohm_m2": 55.1, "resistivity_times_mean_free_path_along_worst_axis_1e-16_ohm_m2": 531, "spin_polarisation_of_current_percent": -99}, "ground_state": {"method": "r²SCAN", "program": "dft", "energy_above_hull_meV_per_atom": 20, "magnetic_order": "ferromagnetic", "kind_of_order_is_decided_in_this_method": false}, "notes_on_the_results": {"notes": ["The plasma frequency is 2.84 eV along a, 0.15 at 4° from the normal to the ab plane and 0.13 at 4° from the normal to the ac plane, with a root mean square of 1.65.", "The resistivity times λ is 55.1 × 10⁻¹⁶ Ω m² at 4° from a, 439 at 4° from [1−1−1] and 531 at 5° from [01−1], with a harmonic mean of 134.", "The mean plasma frequency is 0.12 eV for the majority spin and 1.64 eV for the minority spin, which add in squares. In these sums the two spins have 0.33 and 0.01 states per eV and atom, with root-mean-square velocities of 0.15 and 9.68 × 10⁵ m/s. With one relaxation time, the current's spin polarisation is 99%, in favour of the minority spin.", "A plasma frequency under 0.2 eV may be mostly the k-mesh's noise.", "A check of the slopes at some points suggests that the interpolation makes the plasma frequency about 4% too high.", "Its free electrons move almost only along one direction. Such a metal often opens a gap by a Peierls distortion, which needs a larger cell or less symmetry than the relaxation allows.", "The remaining notes are on the crystal's structure and ground state.", "The magnetic order is undecided, since the lowest states are too close to rank with confidence.", "The ground state's Fermi level lies about 0.9 eV below a gap of about 0.5 eV, with 1 hole between them for every 26 atoms. The crystal's O₂ or O₃ groups have unpaired electrons, which r²SCAN spreads into a band. The superoxides of K, Rb and Cs are really insulators (Kováčik et al., 2012, arXiv:1206.1423), and this crystal may well be one too."]}, "run_times": {"this_property": ["r²SCAN single point with band energies, 54 runs (26 atoms, 336 k-points, spin-polarised): from 2.1 min (bands at 320 k-points) to 4.7 min (bands at 552 k-points) on 16 vCPUs, summing to 2.7 h.", "BoltzTraP2, band interpolation and Boltzmann transport, 4 runs (26 atoms, 6 bands): from 4 s (112 irreducible k-points) to 25 s (2,457 irreducible k-points) on 4 vCPUs (AMD EPYC), summing to 38 s.", "BoltzTraP2, band interpolation and Boltzmann transport, 2 runs (26 atoms, 6 bands): 1.8 min (6,901 irreducible k-points) and 11 min (14,882 irreducible k-points) on 32 vCPUs.", "Together these used 50 vCPU-hours."]}}